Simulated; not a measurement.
{"formula": "Cs2RbAgBr5", "space_group": "Cmc2_1", "property": "relaxed structure and formation energy", "method": {"name": "r²SCAN+rVV10", "program": "dft"}, "notes": ["The hull is built from a list of measured and predicted phases of these elements, in the same method. Most of those were relaxed by a learned potential and then loosely by DFT, which in a few left the potential's cell as it was.", "In our tests the cohesive energies of 22 transition metals missed by 0.4 eV per atom on average, and a compound carries its elements' errors in proportion.", "The states at the Fermi level are averaged over about 0.1 eV.", "A label such as Cs1 counts that element's sites, in the structure's order.", "The formation energy is relative to bcc Cs, bcc Rb, fcc Ag and solid Br₂.", "Our list of phases has no other structure of this formula, so none was compared."], "caution": "Some of these results are doubtful; see the notes after them.", "values": {"formation_energy_eV_per_atom": -1.448, "energy_above_hull_meV_per_atom": 63, "cohesive_energy_eV_per_atom": 2.89, "band_gap_eV": 0.0, "states_at_fermi_level_per_eV_per_atom": 0.25, "unenhanced_sommerfeld_coefficient_mJ_per_K2_per_mol_of_atoms": 0.58, "density_g_per_cm3": 4.34, "volume_Å3_per_atom": 36.49, "magnetic_order": "none", "dimensions_of_bonding": 3, "is_polar": true, "nearest_neighbours_Å": {"Ag–Br": 2.57, "Rb–Br": 3.46, "Cs–Br": 3.51}, "neighbours": {"Cs1": "9 Br at 3.51 to 3.68 Å", "Cs2": "9 Br at 3.58 to 4.23 Å and 1 Rb at 3.83 Å", "Rb": "7 Br at 3.46 to 3.58 Å", "Ag": "5 Br (4 at 2.57 to 2.61 and 1 at 2.93 Å) [AgBr₅ square pyramid]", "Br1": "2 Ag at 2.59 Å (173° apart), 1 Rb at 3.46 Å and 3 Cs (2 at 3.60 and 1 at 3.76 Å)", "Br2": "2 Rb at 3.48 Å and 4 Cs (1 at 3.51, 2 at 3.77 and 1 at 4.07 Å)", "Br3": "1 Ag at 2.61 Å, 2 Rb at 3.49 Å and 3 Cs (1 at 3.67 and 2 at 3.68 Å)", "Br4": "1 Ag at 2.57 Å and 4 Cs (2 at 3.58 and 2 at 3.64 Å)", "Br5": "1 Ag at 2.93 Å, 2 Rb at 3.58 Å and 4 Cs (2 at 3.67 and 2 at 4.23 Å)"}, "lowest_mixture_of_other_formulas": [{"formula": "CsAgBr3", "space_group": "Pm-3m", "share_of_atoms": 0.556, "formation_energy_eV_per_atom": -1.103, "structure_is_from": "the Materials Project"}, {"formula": "CsBr", "space_group": "Pm-3m", "share_of_atoms": 0.222, "formation_energy_eV_per_atom": -2.06, "structure_is_from": "the Materials Project"}, {"formula": "RbBr", "space_group": "Pm-3m", "share_of_atoms": 0.222, "formation_energy_eV_per_atom": -1.985, "structure_is_from": "the Materials Project"}], "energy_above_that_mixture_meV_per_atom": 63}, "structure": {"cell": {"a": 5.163, "b": 19.662, "c": 12.939}, "sites": [["Cs", "4a", 0, 0.0786, 0], ["Cs", "4a", 0, 0.1957, 0.3448], ["Rb", "4a", 0, 0.141, 0.6288], ["Ag", "4a", 0, 0.5115, 0.272], ["Br", "4a", 0, -0.0128, 0.7593], ["Br", "4a", 0, 0.2546, 0.0434], ["Br", "4a", 0, 0.3808, 0.3072], ["Br", "4a", 0, 0.3716, 0.683], ["Br", "4a", 0, 0.4458, 0.9889]], "relaxed_in": "r²SCAN+rVV10", "before_relaxation": {"source": "a calculated one from the Alexandria database", "space_group": "Cmc2_1", "cell": {"a": 5.255, "b": 19.395, "c": 14.85}, "sites": [["Cs", "4a", 0, 0.0855, 0], ["Cs", "4a", 0, 0.1542, 0.3706], ["Rb", "4a", 0, 0.19, 0.6591], ["Ag", "4a", 0, 0.4917, 0.264], ["Br", "4a", 0, 0.0158, 0.7292], ["Br", "4a", 0, 0.2669, 0.021], ["Br", "4a", 0, 0.3606, 0.3058], ["Br", "4a", 0, 0.3847, 0.6927], ["Br", "4a", 0, 0.4634, 0.9481]]}}, "notes_on_the_results": {"notes": ["DFT reaches this structure both by itself and after a learned potential has taken the relaxation's first steps. No distortion of lower symmetry was looked for, except any that an order of spins or orbitals brings, so the crystal may be unstable against one.", "The crystal's relaxation moved far from the starting structure.", "Through its 5 Br, Ag shares corners with 2 Ag (Ag–Br–Ag 173°). That count leaves out Cs and Rb.", "The RbBr in the mixture lies 3 meV per atom below its usual form, which is in space group Fm-3m (COD 9009737).", "No lower state came from starting with parallel or opposed spins.", "Its electrons could fill whole bands, but these overlap the next by at least 0.80 eV.", "By the formula's charges, there are holes on its Ag or its anions, which r²SCAN+rVV10 may spread too far. So the real crystal may have moments or a gap, as most other salts with such holes do in our calculations."], "on_the_method": {"known_error": "On compounds with a large volume per atom in our tests, it missed measured formation enthalpies by 0.06 eV per atom and volumes by 1.7% on average. Its competing phases and elements may have used any of our builds. Put on one zero, their energies agreed within 0.13 meV per atom in nine of ten, but about one magnetic run in fifty ended in another state."}}, "run_times": {"relaxation_and_ground_state": ["The learned potential PET-MAD, first guess at the structure, which DFT may not use (18 atoms): 17 s on 4 vCPUs (AMD EPYC).", "r²SCAN+rVV10 single point, 17 runs: from 9 s (18 atoms, 48 k-points, light settings) to 42 s (36 atoms, 24 k-points, spin-polarised, light settings) on 16 vCPUs (Intel Xeon), summing to 7.8 min.", "r²SCAN+rVV10 relaxation, 6 runs (18 atoms): from 13 s (81 k-points, 2 steps) to 3.3 min (81 k-points, spin-polarised, 10 steps) on 16 vCPUs, summing to 8.0 min.", "r²SCAN+rVV10 single point with band energies (18 atoms, 80 k-points, bands at 71 k-points): 37 s on 16 vCPUs (Intel Xeon).", "Together these used 4.4 vCPU-hours."]}}